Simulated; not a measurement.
{"formula": "SrSn(PO4)2", "space_group": "C2/c", "property": "point defect", "of": {"defect": "Sb on Sn's site"}, "method": {"name": "DD-RSH-CAM supercell at one k-point, with the atoms held where r²SCAN left them after a search in PBEsol, and corrected for its size", "program": "VASP 6.6.1, with our DFT code for the band gap and the permittivities, and pydefect 0.10.1 for the correction", "known_error": "Seventeen donors' levels were 0.19 eV from measured ones on average, but the six deeper than 0.1 eV were 0.4 off and the worst 1.7."}, "notes": ["Charges from +1 to −1 were calculated, in a supercell of 96 atoms whose images lie 9.7 Å apart. There, at one mean-value k-point, away from Γ, VASP relaxed eleven defect structures with PBEsol, and then, with r²SCAN, the best at each charge that the defect held. A relaxation stops, often at its first step in the second functional, once it is predicted to gain under 4 meV more in the first or 8 meV in the second, and that gain is counted. One that runs out of steps may have up to 50 meV left. The size correction (after Kumagai and Oba) uses a static permittivity of 6.5 to 9.5 by axis.", "VASP then ran DD-RSH-CAM on three of the defect's structures and on the perfect cell, with the atoms held. Those are the states that were stable in r²SCAN or might become so, and the hybrid hasn't tested any other charge. The valence-band top is the perfect cell's highest level, moved by r²SCAN's step from its k-point to the true top, and the gap of 8.4 eV is DD-RSH-CAM's by our DFT code. These values leave out spin–orbit coupling, which hardly changes the ground state's gap. DD-RSH-CAM's share of exact exchange falls from 100% at short range to 36% at long range, which is the inverse of the crystal's electronic permittivity, and is half way between at 0.3 Å.", "Only the nearest neighbours are listed, so longer bonds may be left out.", "In our tests on nine oxides of Zn, Cd or main-group metals, DD-RSH-CAM's gap was always wider than the measured one, by 0.7 eV on average. So this gap may be too wide, and levels may lie nearer one edge or both than is given.", "The remaining notes are on the crystal's structure and ground state.", "The gap in r²SCAN is typically 20 to 30% too narrow, by our tests."], "caution": "Some of these results are doubtful; see the notes after them.", "structure": {"cell": {"a": 16.746, "b": 5.24, "c": 8.133, "beta": 115.98}, "sites": [["Sr", "4e", 0, 0.6796, 0.25], ["Sn", "4c", 0.25, 0.25, 0], ["P", "8f", 0.1416, 0.2383, 0.258], ["O", "8f", 0.0513, 0.2801, 0.1012], ["O", "8f", 0.1416, 0.0197, 0.8544], ["O", "8f", 0.1584, 0.459, 0.3983], ["O", "8f", 0.2209, 0.2297, 0.2127]], "relaxed_in": "r²SCAN", "starting_structure": "a measured one from the Crystallography Open Database"}, "values": {"host_band_gap_eV": 8.39, "stable_charges": [1, -1], "transition_levels": [{"charges": "+1/-1", "above_valence_band_eV": 5.71, "below_conduction_band_eV": 2.68}]}, "ground_state": {"method": "r²SCAN", "program": "our DFT code", "energy_above_hull_meV_per_atom": 0, "magnetic_order": "none"}, "notes_on_the_results": {"notes": ["As the Fermi level rises through the gap, the defect's charge goes from +1 to −1. (+1/−1) lies 5.71 eV above the valence-band top and 2.68 eV below the conduction-band bottom. It takes more than one electron at once (negative U), and there the charge 0 lies 0.51 eV higher.", "Counting from the valence-band top, the study from r²SCAN's energies, in HSE06's gap of 5.8 eV, has (+1/−1) at 3.54 eV. That puts (+1/−1) 2.28 eV below HSE06's conduction-band bottom.", "At a charge of +1, it has 6 O at 1.93 to 1.99 Å, where Sn had 6 O at 2.00 to 2.07 Å. At a charge of −1, it has 6 O at 2.12 to 2.51 Å, where Sn had 6 O at 2.00 to 2.07 Å.", "At a charge of −1, DD-RSH-CAM leaves a force of 1.1 eV/Å, net of any in the perfect cell, on an atom, so that state might gain up to some tenths of an eV by relaxing."]}, "run_times": {"this_property": ["Our DFT code, r²SCAN DFPT permittivity and Born charges with their ground state (24 atoms, 36 k-points, further k-points of its own for the field's response): 10 s on 16 vCPUs (AMD EPYC).", "Our DFT code, RPA@r²SCAN dielectric matrix at one q-point with its ground state (24 atoms, 3 k-points, 1,338 empty bands, 150 eV screening cutoff): 30 s on 16 vCPUs (AMD EPYC).", "Our DFT code, DD-RSH-CAM single point (24 atoms, 16 k-points): 55 s on 16 vCPUs (AMD EPYC).", "Our DFT code, r²SCAN single point (24 atoms, 36 k-points): 17 s on 4 vCPUs (AMD EPYC).", "Our DFT code, HSE06 single point (24 atoms, 16 k-points): 40 s on 16 vCPUs (AMD EPYC).", "Our DFT code, r²SCAN single point with band energies (24 atoms, 72 k-points, bands at 4 k-points): 8 s on 16 vCPUs (AMD EPYC).", "Our DFT code, r²SCAN DFPT Γ-point phonons, permittivity and Born charges with their ground state (24 atoms, 36 k-points, further k-points of its own for the field's response): 44 s on 16 vCPUs (AMD EPYC).", "pydefect, finite-size charge corrections, 12 runs: 2 to 4 s each on 4 vCPUs, summing to 30 s.", "Its runs, timed or not, include those on the perfect crystal, and the semilocal search for the defect's structures."]}}